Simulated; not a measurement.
{"formula": "Cs2Au3Sb4", "space_group": "Fmmm", "property": "optical response and colour of a metal", "method": {"name": "r²SCAN+rVV10", "program": "dft", "known_error": "In our tests on 21 metals, its reflectance near 633 nm missed the measured one by 4 percentage points in the median, but by 19 to 28 in copper, TiN and AuAl₂, and in an earlier test by 38 in VN."}, "notes": ["The spectrum is that of independent particles, without local fields or spin–orbit coupling. The free electrons' damping isn't calculated, but taken as 0.1 eV. The transitions between bands are smeared by 0.1 eV, and their lifetimes, which would smooth peaks and dips, are left out.", "A reflectance is a flat surface's at normal incidence, and the colour is that of its mirror reflection in daylight. They and ε are means over polarisations. The film is free-standing and has that mean ε, and the sunlight is AM1.5G. The sphere is far smaller than the wavelength, and a value for a range is a mean over photon energy.", "r²SCAN+rVV10 puts the filled d bands of Au too high, so any transitions from them begin too low, in a true metal by some tenths of an eV.", "The lowest plasmon is taken as the first energy at which ε₁ rises through zero with an ε₂ under 2, or under 5 if that zero is sharp. The strongest peak of energy loss can lie far higher. Over 8 eV ε₁ often grazes zero, so the plasmon can be many eV wide, and another zero could have counted. Its energy hasn't been tested against measurement."], "values": {"unscreened_plasma_energy_of_free_electrons_eV": 2.5, "least_unscreened_plasma_energy_over_polarisations_eV": 0.89, "polarisation_of_plasmon_and_onset": "along c", "lowest_plasmon_eV": 9.04, "interband_onset_eV": null, "reflectance_percent": {"450 nm": 42, "550 nm": 42, "633 nm": 38, "650 nm": 37}, "permittivity_at_633_nm": {"ε1": 12, "ε2": 11}, "interband_ε2": {"0.5 eV": 3.8, "0.75 eV": 4.3, "1 eV": 8.8, "1.25 eV": 9.0, "1.5 eV": 7.6, "2 eV": 11, "3 eV": 13, "5 eV": 4.9}, "colour_CIELAB": {"L*": 70, "a*": -2, "b*": -1, "C*": 2}, "sunlight_absorbed_by_an_opaque_piece_percent": 61, "daylight_through_a_10_nm_film_percent": 32, "width_of_hyperbolic_range_eV": 0.38, "absorption_of_a_small_sphere_in_water_um2_per_um3": {"400 to 700 nm": 12, "700 to 1350 nm": 5.7}, "mean_interband_ε2_from_800_to_2500_nm": 7.0}, "structure": {"cell": {"a": 7.325, "b": 12.71, "c": 13.141}, "sites": [["Cs", "8i", 0, 0, 0.3589], ["Au", "4a", 0, 0, 0], ["Au", "8e", 0.25, 0.25, 0], ["Sb", "16m", 0, 0.1709, 0.1272]], "relaxed_in": "r²SCAN+rVV10", "starting_structure": "a calculated one from the Open Quantum Materials Database"}, "ground_state": {"method": "r²SCAN+rVV10", "program": "dft", "energy_above_hull_meV_per_atom": 34, "magnetic_order": "none"}, "notes_on_the_results": {"notes": ["The free electrons' plasma energy is 2.50 eV (0.9 along a, 2.7 along b and 3.3 along c). The plasmon is given for light polarised along c, where the crystal conducts best. That polarisation's ε₁ first rises through zero at 0.77 eV, but with an ε₂ of 5.4 that is too damped to count as a plasmon. The lowest zero that is sharp, or has little loss, is the plasmon at 9.04 eV.", "Up to 8 eV, the mean ε₂ of the transitions between bands has local peaks of 9.3 at 1.3 eV and 14 at 2.2 eV. For light polarised along c, the ε₂ of the transitions between bands is already over 1 at 0.3 eV, the lowest energy that is looked at, so no onset is given. A clear window, in which it stays under 1 just above the plasmon, is looked for only where the plasmon lies under 5 eV.", "At 633 nm, by axis, ε is 15 + 10i along a, 7.5 + 6.4i along b and 13 + 15i along c. Depending on the polarisation, it reflects 40% along a, 30% along b and 44% along c, a contrast of 15 points by the unrounded values.", "Between 0.5 and 5 eV, a small sphere of it in water absorbs with its most prominent peak at 0.72 eV, where its cross-section for each volume is 7.0 μm² per μm³ and ε is −3.3 + 5.5i for the polarisation that absorbs most. By 5 eV that cross-section has risen further, to 92. The sphere's plasmon needs ε₁ near −3.5 and a small ε₂.", "From 0.3 eV, the lowest energy that is looked at, to 0.68 eV the crystal is hyperbolic: ε₁ is negative for one polarisation and positive for another, and in both larger in size than ε₂. The loss matters least at 0.40 eV, where ε is 11 + 2.7i along a, −26 + 16i along b and −49 + 20i along c. Its upper end is set by the negative ε₁, and just beyond it ε is −5.6 + 5.8i along c."]}, "run_times": {"this_property": ["r²SCAN+rVV10 single point with independent-particle optics (9 atoms, 192 k-points, 48-point k-mesh for the optics, 150 bands, k·p interpolation between the k-points): 2.0 min on 4 vCPUs (Intel Xeon)."]}}